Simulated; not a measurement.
{"formula": "CsCaTaS4", "space_group": "P2_1/m", "property": "relaxed structure and formation energy", "method": {"name": "r²SCAN+rVV10", "program": "dft"}, "notes": ["A learned potential took the relaxation's first steps, and DFT finished it. No distortion of lower symmetry was looked for, except any that an order of spins or orbitals brings, so the crystal may be unstable against one.", "The values with spin–orbit coupling rest on a further run, with no atom moved. All the others leave it out.", "The hull is built from a list of measured and predicted phases of these elements, in the same method. Most of those were relaxed by a learned potential and then loosely by DFT, which in a few left the potential's cell as it was.", "In our tests the cohesive energies of 22 transition metals missed by 0.4 eV per atom on average, and a compound carries its elements' errors in proportion.", "A label such as S1 counts that element's sites, in the structure's order.", "The formation energy is relative to bcc Cs, fcc Ca, bcc Ta and orthorhombic S₈.", "Our list of phases has no other structure of this formula, so none was compared.", "The gap in r²SCAN+rVV10 is typically 20 to 30% too narrow, by our tests."], "structure": {"cell": {"a": 6.703, "b": 6.925, "c": 9.421, "beta": 108.53}, "sites": [["Cs", "2e", 0.2353, 0.25, 0.4392], ["Ca", "2e", 0.2765, 0.25, 0.9538], ["Ta", "2e", 0.7198, 0.25, 0.8341], ["S", "2e", 0.9181, 0.25, 0.6784], ["S", "2e", 0.9328, 0.25, 0.0725], ["S", "4f", 0.5043, 0.0056, 0.2027]], "relaxed_in": "r²SCAN+rVV10", "before_relaxation": {"source": "a calculated one from the Alexandria database", "space_group": "P2_1/m", "cell": {"a": 6.839, "b": 7.083, "c": 9.551, "beta": 107.46}, "sites": [["Cs", "2e", 0.2342, 0.25, 0.4379], ["Ca", "2e", 0.2803, 0.25, 0.954], ["Ta", "2e", 0.7302, 0.25, 0.8393], ["S", "2e", 0.9299, 0.25, 0.6855], ["S", "2e", 0.9381, 0.25, 0.0728], ["S", "4f", 0.4903, 0.0019, 0.1967]]}}, "values": {"formation_energy_eV_per_atom": -1.651, "energy_above_hull_meV_per_atom": 41, "cohesive_energy_eV_per_atom": 5.03, "band_gap_eV": 2.79, "gap_is_direct": false, "least_direct_gap_eV": 2.86, "density_g_per_cm3": 3.86, "volume_Å3_per_atom": 29.62, "magnetic_order": "none", "formation_energy_with_spin_orbit_eV_per_atom": -1.65, "band_gap_with_spin_orbit_eV": 2.78, "least_direct_gap_with_spin_orbit_eV": 2.85, "dimensions_of_bonding": 3, "is_polar": false, "nearest_neighbours_Å": {"Ta–S": 2.25, "Ca–S": 2.86, "Cs–S": 3.4}, "neighbours": {"Cs": "8 S at 3.40 to 3.72 Å [1 more S at 4.41 Å]", "Ca": "6 S at 2.86 to 2.97 Å [CaS₆ trigonal prism]", "Ta": "4 S (1 at 2.25, 1 at 2.27 and 2 at 2.28 Å) [TaS₄ tetrahedron, angles 102 to 113°]", "S1": "1 Ta at 2.27 Å, 1 Ca at 2.92 Å and 3 Cs (1 at 3.56 and 2 at 3.68 Å)", "S2": "1 Ta at 2.25 Å, 1 Ca at 2.86 Å and 1 Cs at 3.40 Å", "S3": "1 Ta at 2.28 Å, 2 Ca at 2.90 and 2.97 Å and 2 Cs at 3.69 and 3.72 Å"}, "shortest_distances_of_other_pairs_Å": {"Ca–Ta": 3.5}, "lowest_mixture_of_other_formulas": [{"formula": "CsTaS3", "space_group": "Pnma", "share_of_atoms": 0.714, "formation_energy_eV_per_atom": -1.374, "structure_is_from": "Alexandria"}, {"formula": "CaS", "space_group": "Fm-3m", "share_of_atoms": 0.286, "formation_energy_eV_per_atom": -2.485, "structure_is_from": "the Materials Project"}], "energy_above_that_mixture_meV_per_atom": 41}, "notes_on_the_results": {"notes": ["Through its 6 S, Ca shares edges with 2 Ca and 2 Ta, and corners with 2 Ta. Through its 4 S, Ta shares edges with 2 Ca, and corners with 2 Ca. That count leaves out Cs.", "No moments survive from a start with parallel spins.", "The band gap is indirect, from a point near k = (0.4, 0, 0.21) to Γ. The least direct gap lies at a point near k = (0.22, 0, 0.04). Here k is in the reciprocal axes of the conventional cell."], "on_the_method": {"known_error": "On compounds with a large volume per atom in our tests, it missed measured formation enthalpies by 0.06 eV per atom and volumes by 1.7% on average. Its competing phases and elements may have used any of our builds. Put on one zero, their energies agreed within 0.13 meV per atom in nine of ten, but about one magnetic run in fifty ended in another state."}}, "run_times": {"relaxation_and_ground_state": ["The learned potential PET-MAD, first guess at the structure, which DFT may not use (14 atoms): 14 s on 4 vCPUs (Intel Xeon).", "r²SCAN+rVV10 single point, 2 runs (14 atoms): 12 s (18 k-points) and 21 s (24 k-points, spin-polarised) on 4 vCPUs (Intel Xeon).", "r²SCAN+rVV10 single point (14 atoms, 96 k-points): 10 s on 16 vCPUs (Intel Xeon).", "r²SCAN+rVV10 relaxation (14 atoms, 24 k-points, 6 steps): 12 s on 16 vCPUs (Intel Xeon).", "r²SCAN+rVV10 single point with band energies, 2 runs (14 atoms, 24 k-points): 10 s (bands at 33 k-points) and 22 s (bands at 85 k-points) on 16 vCPUs (Intel Xeon).", "r²SCAN+rVV10 single point with band energies (14 atoms, 24 k-points, bands at 10 k-points): 17 s on 4 vCPUs (Intel Xeon).", "r²SCAN+rVV10+SOC single point with band energies (14 atoms, 18 k-points, bands at 16 k-points): 16 s on 16 vCPUs (Intel Xeon).", "Together these used 23 vCPU-minutes."]}}